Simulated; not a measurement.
{"formula": "Sb3Te", "space_group": "R-3m", "property": "optical response and colour of a metal", "method": {"name": "r²SCAN+rVV10", "program": "dft", "known_error": "In our tests on 21 metals, its reflectance near 633 nm missed the measured one by 4 percentage points in the median, but by 19 to 28 in copper, TiN and AuAl₂, and in an earlier test by 38 in VN."}, "notes": ["The spectrum is that of independent particles, without local fields or spin–orbit coupling. The free electrons' damping isn't calculated, but taken as 0.1 eV. The transitions between bands are smeared by 0.1 eV, and their lifetimes, which would smooth peaks and dips, are left out.", "A reflectance is a flat surface's at normal incidence, and the colour is that of its mirror reflection in daylight. They and ε are means over polarisations. The film is free-standing and has that mean ε, and the sunlight is AM1.5G. The sphere is far smaller than the wavelength, and a value for a range is a mean over photon energy.", "The lowest plasmon is taken as the first energy at which ε₁ rises through zero with an ε₂ under 2, or under 5 if that zero is sharp. The strongest peak of energy loss can lie far higher."], "values": {"unscreened_plasma_energy_of_free_electrons_eV": 9.17, "least_unscreened_plasma_energy_over_polarisations_eV": 9.12, "polarisation_of_plasmon_and_onset": "none, as they are those of the mean ε", "lowest_plasmon_eV": 5.34, "interband_onset_eV": null, "reflectance_percent": {"450 nm": 91, "550 nm": 92, "633 nm": 92, "650 nm": 91}, "permittivity_at_633_nm": {"ε1": -37, "ε2": 11}, "interband_ε2": {"0.5 eV": 87, "0.75 eV": 109, "1 eV": 64, "1.25 eV": 29, "1.5 eV": 21, "2 eV": 9.0, "3 eV": 2.5, "5 eV": 0.85}, "plasmonic_quality_−ε1/ε2_at_633_nm": 3.4, "colour_CIELAB": {"L*": 97, "a*": 0, "b*": 0, "C*": 0}, "sunlight_absorbed_by_an_opaque_piece_percent": 8, "daylight_through_a_10_nm_film_percent": 20, "width_of_hyperbolic_range_eV": 0.0, "absorption_of_a_small_sphere_in_water_um2_per_um3": {"400 to 700 nm": 3.8, "700 to 1350 nm": 0.81}, "mean_interband_ε2_from_800_to_2500_nm": 60}, "structure": {"cell": {"a": 4.377, "c": 21.591}, "sites": [["Sb", "3a", 0, 0, 0], ["Sb", "6c", 0, 0, 0.2534], ["Te", "3b", 0, 0, 0.5]], "relaxed_in": "r²SCAN+rVV10", "starting_structure": "a calculated one from the Alexandria database"}, "ground_state": {"method": "r²SCAN+rVV10", "program": "dft", "energy_above_hull_meV_per_atom": 83, "magnetic_order": "none"}, "notes_on_the_results": {"notes": ["The free electrons' plasma energy is 9.17 eV (9.1 across c and 9.3 along c). With the transitions between bands, the lowest plasmon lies at 5.34 eV, where the mean ε₁ rises through zero and ε₂, with the free electrons' part, is 1.2.", "Up to 8 eV, the mean ε₂ of the transitions between bands has a local peak of 8.8 at 6.6 eV. It is already over 1 at 0.3 eV, the lowest energy that is looked at, so no onset is given. But it falls under 1 higher up. Counting only energies below 5 eV, it stays there longest from 4.13 eV, and that stretch ends at 5.23 eV. A clear window, in which it stays under 1 just above the plasmon, is looked for only where the plasmon lies under 5 eV.", "Between 0.5 and 5 eV, a small sphere of it in water absorbs with its most prominent peak at 4.56 eV, where its cross-section for each volume is 545 μm² per μm³ and ε is −3.6 + 0.87i. The sphere's plasmon needs ε₁ near −3.5 and a small ε₂."]}, "run_times": {"this_property": ["r²SCAN+rVV10 single point with independent-particle optics (4 atoms, 500 k-points, 66 bands, k·p interpolation between the k-points): 50 s on 4 vCPUs (AMD EPYC)."]}}